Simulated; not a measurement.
{"formula": "ScNbAs2", "space_group": "R3m", "property": "relaxed structure and formation energy", "method": {"name": "r²SCAN", "program": "dft", "known_error": "On compounds other than oxides and halides in our tests, it missed measured formation enthalpies by 0.06 eV per atom and volumes by 1.6% on average. Its competing phases and elements may have used any of our builds. Put on one zero, their energies agreed within 0.13 meV per atom in nine of ten, but about one magnetic run in fifty ended in another state."}, "notes": ["A learned potential took the relaxation's first steps, and DFT finished it. No distortion of lower symmetry was looked for, except any that an order of spins or orbitals brings, so the crystal may be unstable against one.", "The hull is built from a list of measured and predicted phases of these elements, in the same method. Most of those were relaxed by a learned potential and then loosely by DFT, which in a few left the potential's cell as it was.", "In our tests the cohesive energies of 22 transition metals missed by 0.4 eV per atom on average, and a compound carries its elements' errors in proportion.", "The states at the Fermi level are averaged over about 0.1 eV.", "A label such as As1 counts that element's sites, in the structure's order.", "Our list of phases has no other structure of this formula, so none was compared."], "values": {"formation_energy_eV_per_atom": -1.117, "energy_above_hull_meV_per_atom": 76, "cohesive_energy_eV_per_atom": 5.17, "band_gap_eV": 0.0, "states_at_fermi_level_per_eV_per_atom": 0.04, "unenhanced_sommerfeld_coefficient_mJ_per_K2_per_mol_of_atoms": 0.09, "density_g_per_cm3": 6.28, "volume_Å3_per_atom": 19.01, "magnetic_order": "none", "dimensions_of_bonding": 3, "is_polar": true, "nearest_neighbours_Å": {"Nb–As": 2.62, "Sc–As": 2.65}, "neighbours": {"Sc": "6 As (3 at 2.65 and 3 at 2.75 Å), 1 Nb at 3.36 Å and 6 Sc at 3.68 Å [ScAs₆ octahedron, angles 84 to 94°]", "Nb": "6 As (3 at 2.62 and 3 at 2.67 Å) and 1 Sc at 3.36 Å [NbAs₆ trigonal prism]", "As1": "3 Nb at 2.67 Å and 3 Sc at 2.75 Å", "As2": "3 Nb at 2.62 Å and 3 Sc at 2.65 Å"}, "shortest_distances_of_other_pairs_Å": {"Nb–Nb": 3.68}, "lowest_mixture_of_other_formulas": [{"formula": "NbAs", "space_group": "I4_1md", "share_of_atoms": 0.5, "formation_energy_eV_per_atom": -0.792, "structure_is_from": "the Materials Project"}, {"formula": "ScAs", "space_group": "Fm-3m", "share_of_atoms": 0.5, "formation_energy_eV_per_atom": -1.593, "structure_is_from": "the Materials Project"}], "energy_above_that_mixture_meV_per_atom": 76}, "structure": {"cell": {"a": 3.678, "c": 19.472}, "sites": [["Sc", "3a", 0, 0, 0], ["Nb", "3a", 0, 0, 0.1727], ["As", "3a", 0, 0, 0.4233], ["As", "3a", 0, 0, 0.585]], "relaxed_in": "r²SCAN", "before_relaxation": {"source": "a calculated one from the Alexandria database", "space_group": "R3m", "cell": {"a": 3.692, "c": 19.537}, "sites": [["Sc", "3a", 0, 0, 0], ["Nb", "3a", 0, 0, 0.1731], ["As", "3a", 0, 0, 0.4234], ["As", "3a", 0, 0, 0.5852]]}}, "notes_on_the_results": {"notes": ["Through its 6 As, Sc shares a face with 1 Nb, edges with 6 Sc and 3 Nb, and corners with 9 Nb. Through its 6 As, Nb shares a face with 1 Sc, edges with 3 Sc and 6 Nb, and corners with 9 Sc.", "The formation energy is relative to hcp Sc (ferromagnetic in r²SCAN, unlike the real metal; the moments lower that metal by about 40 meV per Sc atom), bcc Nb and black As (not its usual form).", "No lower state came from starting with parallel spins.", "It has no gap, as the valence and conduction bands overlap, by at least 0.22 eV."]}, "run_times": {"relaxation_and_ground_state": ["The learned potential PET-MAD, first guess at the structure, which DFT may not use (4 atoms): 12 s on 4 vCPUs (AMD EPYC).", "r²SCAN single point, 4 runs (4 atoms): from 6 s (500 k-points, light settings) to 10 s (500 k-points, spin-polarised, light settings) on 4 vCPUs (AMD EPYC), summing to 32 s.", "r²SCAN relaxation (4 atoms, 500 k-points, 5 steps): 10 s on 4 vCPUs (AMD EPYC).", "r²SCAN relaxation (4 atoms, 2,916 k-points, 4 steps): 13 s on 16 vCPUs (AMD EPYC).", "r²SCAN single point with band energies, 3 runs (4 atoms, 578 k-points): from 9 s (bands at 7 k-points) to 20 s (bands at 300 k-points) on 4 vCPUs (AMD EPYC), summing to 39 s.", "r²SCAN single point with band energies (4 atoms, 578 k-points, bands at 1,031 k-points): 14 s on 16 vCPUs (AMD EPYC).", "Together these used 13 vCPU-minutes."]}}